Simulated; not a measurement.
{"formula": "RbBa2NpO5", "space_group": "Immm", "property": "altermagnetism and spin splitting", "method": {"name": "r²SCAN+U (U = 1 eV on Np)", "program": "dft", "known_error": "Its classing of a given order agreed with a second analysis for all 137 antiferromagnets in our tests, so it is as sure as the calculated order and structure."}, "notes": ["The values leave out spin–orbit coupling.", "The remaining notes are on the crystal's structure and ground state.", "The moments on neptunium are the spins alone, without the orbital moment, which opposes the spin and is usually as large or larger. The real moments on neptunium, and their order, may be quite different, or they may vanish.", "With spin–orbit coupling a gap in r²SCAN+U is usually too narrow, so it needn't be nearer the real one than the gap without.", "r²SCAN+U can choose the wrong magnetic order, or give one to a crystal that really has none."], "structure": {"cell": {"a": 4.428, "b": 6.562, "c": 12.28}, "sites": [["Rb", "2a", 0, 0, 0], ["Ba", "4j", 0.5, 0, 0.2764], ["Np", "2c", 0.5, 0.5, 0], ["O", "2d", 0.5, 0, 0.5], ["O", "8l", 0, 0.2149, 0.3701]], "relaxed_in": "r²SCAN+U (U = 1 eV on Np)", "starting_structure": "a calculated one from the Alexandria database"}, "values": {"is_altermagnet": false, "largest_spin_moment_within_a_sphere_μB": 1.84}, "ground_state": {"method": "r²SCAN+U", "program": "dft", "energy_above_hull_meV_per_atom": 14, "magnetic_order": "antiferromagnetic"}, "notes_on_the_results": {"notes": ["In the calculated order, spins are opposed in all of the Np–Np pairs at 4.43 Å. The real crystal's pattern can be another.", "It isn't an altermagnet, since a translation takes one spin's atoms to the other's, which makes the two spins' bands the same at every k-point. None of the orders that were searched is one."]}}